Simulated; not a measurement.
{"formula": "PrBi2O4Cl", "space_group": "P4/mmm", "property": "lattice thermal conductivity", "of": {"temperature_K": 600}, "method": {"name": "the phonons' Boltzmann equation with three-phonon, four-phonon and isotope scattering, and wave-like tunnelling between branches, on forces from r²SCAN", "program": "Our DFT code, phono3py 4.13 and FourPhonon 1.3, with our own scripts for the force constants", "known_error": "In our tests near 300 K, some in PBEsol, crystals that were too anharmonic for this method or had imaginary modes came out at 0.3 to 4 times the measured value."}, "notes": ["Wavevectors q are in the reciprocal axes of the conventional cell.", "The vibrations are calculated without spin–orbit coupling, which can shift them with such heavy atoms.", "Our tests of these vibrations against measurement had no crystal with a partly filled 4f shell in the core.", "The remaining notes are on the crystal's structure and ground state.", "Pr is calculated as trivalent, with its 4f electrons held in the core, so their moment and levels are left out. Its PAW file is pslibrary's, regenerated with an added f projector that was set by agreement with VASP.", "Pr's filled 4f level can really lie above the anions' bands, and narrow the gap greatly.", "The gap in r²SCAN is typically 20 to 30% too narrow, by our tests.", "With spin–orbit coupling a gap in r²SCAN is usually too narrow, so it needn't be nearer the real one than the gap without.", "The ground state's values with spin–orbit coupling are our DFT code's without it, plus the changes that VASP finds in r²SCAN, since our DFT code can't add it with our PAW files that hold 4f electrons in the core."], "caution": "Some of these results are doubtful; see the notes after them.", "values": {"conductivity_W_per_m_K": null}, "structure": {"cell": {"a": 3.94, "c": 9.119}, "sites": [["Pr", "1a", 0, 0, 0], ["Bi", "2h", 0.5, 0.5, 0.282], ["O", "4i", 0, 0.5, 0.1642], ["Cl", "1b", 0, 0, 0.5]], "relaxed_in": "r²SCAN", "starting_structure": "a measured one from the Crystallography Open Database"}, "ground_state": {"method": "r²SCAN", "program": "our DFT code", "energy_above_hull_meV_per_atom": 0, "magnetic_order_without_4f_moments": "none"}, "notes_on_the_results": {"notes": ["The conductivity isn't settled, since at 600 K the calculated widths of its phonons are on average 8.1% of their frequencies, and we trust this perturbation theory only up to 8%. The fitted force constants give no imaginary phonon.", "The solution itself came to 2.52 W/(m K), as a mean over directions. That and the figures below may be far off, and count as no values. In our tests, crystals that were too anharmonic mostly came out at 0.4 to 0.9 times their measured conductivities, but CuI at 4 times. The force constants were fitted to the forces in 90 randomly displaced supercells, with Born charges found by perturbation theory in our DFT code with r²SCAN.", "By direction, the solution came to 3.49 W/(m K) in the plane of a and b, and 0.60 along c.", "The heat capacity is 2.25 MJ/(m³ K). In displacements as large as classical thermal motion's, the cubic forces are 22% of the harmonic ones. The strongest bonds set that figure, which says little of a loosely held atom. Over all the modes, most of which carry little heat, the phonons' widths are on average 8.1% of their frequencies. Four-phonon collisions make 20% of the scattering of those that carry the heat.", "Half of the heat is carried by phonons below 62 cm⁻¹, and nine tenths below 325, in a spectrum that reaches 557. Half is carried by free paths of over 9.1 nm, in modes that hold 3.1% of the heat capacity. Half is carried by phonons that are faster than 2.2 km/s, and half by those that live longer than 4.4 ps. These medians follow whichever modes still carry the heat, so more scattering can raise them. Those figures are of the mean over directions. In the worst one, half of the heat is carried by modes that hold 0.31% of the heat capacity, and the carriers' velocities have a median component that way of 1.1 km/s, and their lifetimes a median of 8.4 ps. In the best, those are 2.1%, 1.9 km/s and 4.2 ps.", "By frequency, in steps of 50 cm⁻¹ from zero, the shares of the heat are 37, 35, 7, 5, 0, 3, 5 and 5%, with 3% above 400. By branch, counted from the lowest at each wavevector, the first 6 carry 20, 25, 18, 6, 3 and 1%, and the other 18 together 27%.", "These are the 8 modes with the largest shares of the heat on this mesh of 1,183 wavevectors, each with its number of equivalent wavevectors, its frequency, speed and lifetime, and their joint share: branch 2 at q = (1/13, 0, 0), ×4, 20 cm⁻¹, 2.9 km/s, 40 ps, 3.1%; branch 3 at q = (1/13, 0, 0), ×4, 30 cm⁻¹, 4.5 km/s, 12 ps, 2.1%; branch 3 at q = (1/13, 0, 1/7), ×8, 31 cm⁻¹, 4.0 km/s, 8.2 ps, 1.9%; branch 3 at q = (1/13, 1/13, 1/7), ×8, 45 cm⁻¹, 4.2 km/s, 7.6 ps, 1.7%; branch 3 at q = (1/13, 1/13, 0), ×4, 45 cm⁻¹, 4.5 km/s, 11 ps, 1.7%; branch 2 at q = (1/13, 0, 1/7), ×8, 21 cm⁻¹, 2.7 km/s, 15 ps, 1.6%; branch 2 at q = (2/13, 1/13, 1/7), ×16, 36 cm⁻¹, 2.4 km/s, 12 ps, 1.6%; branch 2 at q = (2/13, 1/13, 0), ×8, 36 cm⁻¹, 2.5 km/s, 15 ps, 1.0%. The modes nearest Γ also stand for the longer waves that the mesh misses, so their shares, and those of the lowest frequencies, depend on the mesh. The four-phonon rates are sampled at random, so the lifetime and share of a mode that is scattered mostly that way can be far off.", "It would be 31% higher without four-phonon scattering, the same with one isotope of each element, and the same by relaxation times. Tunnelling between modes gives 13% of it, or 0.33 W/(m K), which is left out of the shares of the heat above. Our own correction for the longest sound waves, which phono3py's mesh samples poorly, gives 6% of the conductivity. In grains of 100 nm, whose walls scatter every phonon, it is 2.24 W/(m K), or 89% as much. Of the heat in those grains, tunnelling aside, half is carried below 66 cm⁻¹ and nine tenths below 336, and the lowest three branches carry 59%. With the bulk crystal's tunnelling, the conductivity within such a grain is 3.09 W/(m K) along a, 3.09 along b and 0.55 along c. Tunnelling isn't calculated again for the mean values without four-phonon scattering, with one isotope of each element and in grains, but is held at 0.33 W/(m K).", "By the fitted force constants, the lowest optical mode at Γ is 55 cm⁻¹, moving the atoms mostly perpendicular to c, with 97% of its kinetic energy on Bi; and the lowest mode of the waves that double the cell, at Z, is 16 cm⁻¹, moving the atoms mostly perpendicular to c, with 72% of its kinetic energy on Bi and 20% on Pr. Under 40 cm⁻¹ the fit can be off by tens of cm⁻¹, and can hide a weak instability.", "At 600 K its phonons are strongly damped. Heat then also shifts their frequencies, which is left out, and can change the value by a third or more. The 4f levels of Pr, which scatter phonons and hold heat in a real crystal, are left out.", "A separate calculation of its harmonic spectrum, by frozen waves, found no imaginary mode at its own wavevectors.", "The remaining notes are on the crystal's structure and ground state.", "The ground state's band edges weren't searched for again with spin–orbit coupling, so its gap with that may be too wide."]}, "run_times": {"this_property": ["Drawing of randomly displaced supercells: 1 s on 4 vCPUs (AMD EPYC).", "Our DFT code, r²SCAN single point, 64 runs: from 14 s (24 atoms, 12 k-points) to 40 s (40 atoms, 2×2×2 k-mesh) on 4 vCPUs (AMD EPYC), summing to 30 min.", "Our DFT code, r²SCAN single point, 30 runs: from 11 s (32 atoms, 18 k-points) to 35 s (40 atoms, 3×3×3 k-mesh) on 16 vCPUs (AMD EPYC), summing to 8.1 min.", "Our DFT code, r²SCAN DFPT permittivity and Born charges with their ground state (8 atoms, 100 k-points, 400-point k-mesh for the field's response in a reduced basis, 1,176-point k-mesh for the sum of the electric susceptibility): 1.9 min on 4 vCPUs (AMD EPYC).", "phono3py and FourPhonon, phonon Boltzmann transport with three-phonon scattering and randomly sampled four-phonon processes, after a fit of force constants to given forces (8 atoms, 1,183 three-phonon q-points): 2.4 min on 16 vCPUs (Intel Xeon).", "Together these used 4.9 vCPU-hours."]}}